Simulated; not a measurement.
{"property": "capture of carriers at a defect's level", "host": "monoclinic HfO₂", "formula": "HfO2", "space_group": "P2_1/c", "defect": "Al on a site of Hf next to S on a site of O", "symbol": "Al_Hf–S_O", "level": "(0/-1)", "lies_on": "site 2 of O's 2 kinds (3 Hf at a mean 2.08 Å in the crystal)", "series": ["Capture at the levels of Al_Hf–S_O in monoclinic HfO₂", "Capture at the (0/-1) level of Al_Hf in monoclinic HfO₂, alone and with a neighbouring defect", "Capture at the (0/-1) level of S_O in monoclinic HfO₂, alone and with a neighbouring defect"], "method": "Every value is calculated by DFT, and not measured, in our plane-wave PAW DFT code. Each is under its method's name: the screened hybrid HSE06; DD-r²SCAN, which is r²SCAN with a share of 1/ε∞ = 0.22 of unscreened exact exchange; the middle-range hybrid HISS; or plain r²SCAN, whose gap is too narrow. The cell has 144 sites, on r²SCAN's lattice, with one mean-value k-point and smooth cutoffs centred on 510 eV (HSE06 and HISS) and 540 eV (DD-r²SCAN and r²SCAN). Each charge's start came from a search of many sites, shapes and spins in r²SCAN and HSE06, on an earlier build. HSE06 relaxed those starts. To find two states that a downhill path joins, one charge's structure is then given the other charge and relaxed. Each method relaxed both states at those spins, and followed each along the line through the minima, with closed shells kept unpolarised. Lower electronic states were searched for at both minima's structures, and not at the other points. The points take a looser SCF tolerance than the default, which moved a test's energy by under 0.2 meV. Where the carrier leaves its orbital on the defect, the difference of the two curves is extended as a straight line. Levels have Kumagai and Oba's correction (Phys. Rev. B 89, 195205), and count from that method's own band edges. The ions beyond the cell are added, as a second vibration that a point charge displaces, to the relaxation energies, Huang–Rhys factors, light, barriers and cross-sections. Cross-sections follow Alkauskas, Yan and Van de Walle (Phys. Rev. B 90, 075202), on each method's anharmonic curves. All take HSE06's electron–phonon coupling with the bands within 26 meV of the edge, uncorrected for the cell's charge, and a point charge's Sommerfeld factor at HSE06's harmonic mean mass. That analysis is by our own code. There is no spin–orbit coupling, dispersion term, vibrational entropy or narrowing of the gap by vibrations.", "lab_check": {"result": "This kind missed most of the marks that were set before it was compared with measurements. Only its levels passed. The figures are HSE06's, mostly for Si, Ge and GaN, and no gate oxide or silicon nitride was checked.", "levels": "Passed in HSE06 and DD-r²SCAN, and missed in the other two. 55 of 57 were found, and missed by 0.13 eV on average (10% of the gap), and by up to 0.67. DD-r²SCAN's missed by 0.13, HISS's by 0.18 and r²SCAN's by 0.28. Differences within a host missed by 0.14 eV, which is 90% of their mean size, though those over 0.2 eV had the right sign in 93% of pairs. The only three in oxides (Ga₂O₃ and ZnO) were all about 0.4 eV too shallow (34 to 71% of their depth). HSE06's gaps of GaN and AlN are 8% too narrow, and the other hybrids' 5 to 16% too wide. Oxides' gaps may be further off.", "relaxation_energies": "Missed. 20 were too large by 0.17 eV on average (53% of the measured mean), as an offset and not a factor, and the other hybrids' were larger still. In GaN about 0.07 eV of that comes from how the measured ones are defined. Changes within a host were good to 28%, and those over 0.1 eV had the right sign in 96% of pairs. Ten phonon energies were 37% too low, largely as they leave out the ions beyond the cell.", "light": "Missed. All 16 energies were too low, by 0.45 eV on average (17%; DD-r²SCAN's missed by 12% and HISS's by 11%) and by up to 1.3 in ZnO, though changes over 0.2 eV within a host all had the right sign. Ten widths in GaN were within 11% on average, but their order was unreliable.", "cross_sections": "Missed badly. 30 of 44 got a value. The 16 that release under three times their relaxation energy were off by a median factor of 10, and by up to 10⁵. The other 14 were off by a median factor of about 6,000, and by up to 10¹⁰ or more, nearly all too low, as were all 7 at attractive centres.", "barriers": "Missed. The cross-sections' own had a value for only 11, which missed by 0.02 eV on average, or as much as their size. Of the 16 classical barriers on the curves, 8 were under 0.1 eV, and the rest were 0.12 to 2.3 eV. So a high barrier or a small cross-section here doesn't show that the real capture is slow."}, "known_error": "A random sample, of 69 levels of 25 defects, was repeated in HSE06 in a cell about twice as large, at one k-point. In gaps over 2 eV the levels moved by 0.3% of the gap on average, the relaxation energies by 1.5% of their mean and the barriers by 5% of theirs. In narrower gaps those were 1.3%, 7% and 27%, the last mostly in a few cases. Cross-sections typically moved under twofold, but at worst by over 10⁵ (in Ge). By the later, fuller set of those repeats, about one in nine distances between the minima, and one in seven Huang–Rhys factors, moved by 10% or more. Searching 26 crossings in all coordinates changed their barriers by about 20% of their mean, and lowered 5 by over 0.1 eV. In a small cell, VASP's HSE06 repeated 172 sums of the two relaxation energies to 0.3% of their mean in the wider gaps, and to 0.5% in the narrower. In one more it ended in another electronic state, and was 55% higher. A barrier that rests on an extended curve is rough. Searching 61 defects again, with three times the random moves, found a lower state at 7 of their 183 stable charges (4%).", "definitions": "Q is the mass-weighted distance along the straight line from the higher charge's minimum (x = 0) to the lower's (x = 1). A charge's relaxation energy is its energy at the other's structure above its own minimum. Its phonon energy is from the cell's curvature along Q about that minimum, and its Huang–Rhys factor counts the phonons in its relaxation. A barrier on the curves is the least classical energy at which the two states meet, with the carrier at its band's edge. Tunnelling or a crossing off the line can make a real activation energy far lower, and a repulsive centre's field adds to it. Marcus's is (released − λ)²/4λ, for the mean relaxation energy λ, where the two are within twofold. A capture is inverted if it releases more than the final charge's relaxation energy. Light's energies are vertical ones, between the level and that band's edge. They're given where they lie in the gap and both charges keep the carrier on the defect, and don't show that it glows. A width is at half height, for a Gaussian. It takes one vibration along the line for all those in the cell, and so is narrower than they would give wherever soft and stiff ones both take part. A cross-section is for direct capture by many phonons alone, into one final structure, and is the coefficient over √(3kT/m), with the density-of-states mass. It leaves out capture through excited or hydrogen-like states, other vibrations, Auger capture and light, so a real one can be far larger. The carrier is taken to be in its band, though many oxides trap holes by themselves. A host's atom between the sites, with an empty site beside it, has sometimes just swung aside by about 1 Å, with its bonds whole. A small v is a vacancy.", "notes_with_values_in_HSE06_unless_they_name_another_method": ["In this host HSE06 traps a hole with no defect, about 0.11 eV from its band's edge. So a defect binds one only by as much as its level is deeper than that.", "Some of these results are doubtful; see the notes after them."], "band_gap_eV": {"HSE06": 5.72, "DD-r²SCAN": 6.58, "HISS": 6.58, "r²SCAN": 4.59}, "level_above_valence_band_eV": {"HSE06": 1.83, "DD-r²SCAN": 2.26, "HISS": 2.33, "r²SCAN": 1.15}, "distance_between_the_minima_u½Å": {"HSE06": 3.26, "DD-r²SCAN": 3.22, "HISS": 3.13, "r²SCAN": 3.04}, "longest_move_of_an_atom_Å": {"HSE06": 0.25, "DD-r²SCAN": 0.24, "HISS": 0.26, "r²SCAN": 0.21}, "part_of_each_relaxation_energy_from_ions_beyond_the_cell_eV": 0.28, "states": [{"charge": 0, "net_spin_μB": 1, "structure_in_HSE06": "One S lies 0.71 Å from a 3-fold site of O, with 1 Al at 2.25 Å, 4 O at 2.28 to 2.90 Å and 3 Hf at 2.56 to 3.02 Å. One Al lies 0.67 Å from a 7-fold site of Hf, with 4 O at 1.75 to 2.08 Å and 1 S at 2.25 Å. Those two atoms are 2.25 Å apart.", "relaxation_energy_eV": {"HSE06": 1.05, "DD-r²SCAN": 1.11, "HISS": 1.16, "r²SCAN": 0.87}, "phonon_energy_meV": {"HSE06": 29, "DD-r²SCAN": 30, "HISS": 32, "r²SCAN": 27}, "Huang_Rhys_factor": {"HSE06": 30.0, "DD-r²SCAN": 31.0, "HISS": 31.0, "r²SCAN": 25.0}}, {"charge": -1, "net_spin_μB": 0, "structure_in_HSE06": "One S lies 0.50 Å from a 3-fold site of O, with 1 Al at 2.25 Å, 3 Hf at 2.45 to 3.12 Å and 8 O at 2.70 to 3.06 Å. One Al lies 0.58 Å from a 7-fold site of Hf, with 4 O at 1.80 to 2.01 Å and 1 S at 2.25 Å. Those two atoms are 2.25 Å apart. Only an atom's twelve nearest neighbours are counted, and others may be as near as the last.", "relaxation_energy_eV": {"HSE06": 1.47, "DD-r²SCAN": 1.54, "HISS": 1.62, "r²SCAN": 1.25}, "phonon_energy_meV": {"HSE06": 30, "DD-r²SCAN": 31, "HISS": 33, "r²SCAN": 29}, "Huang_Rhys_factor": {"HSE06": 43.0, "DD-r²SCAN": 44.0, "HISS": 44.0, "r²SCAN": 37.0}}], "electron_capture": {"reaction": "Al_Hf–S_O(0) + e⁻ → Al_Hf–S_O(-1)", "centre": "neutral", "energy_released_eV": {"HSE06": 3.89, "DD-r²SCAN": 4.32, "HISS": 4.25, "r²SCAN": 3.44}, "Marcus's_barrier_eV": {"HSE06": 1.38, "DD-r²SCAN": 1.69, "HISS": 1.47, "r²SCAN": 1.33}, "emitted_light_eV": {"HSE06": 2.42, "DD-r²SCAN": 2.78, "HISS": 2.63, "r²SCAN": 2.19}, "its_width_at_0_K_eV": {"HSE06": 0.6, "DD-r²SCAN": 0.62, "HISS": 0.65, "r²SCAN": 0.57}, "absorbed_light_that_frees_the_carrier_eV": {"HSE06": 4.94, "DD-r²SCAN": 5.43, "HISS": 5.4, "r²SCAN": 4.31}, "direct_multiphonon_cross_section_at_300_K_cm²": {"HSE06": "under 1e-24", "DD-r²SCAN": "under 1e-24", "HISS": "under 1e-24", "r²SCAN": 1.3e-24}, "in_HSE06": {"coupling_eV_per_u½Å": 0.008, "coupling_taken_at": "Al_Hf–S_O(0)", "Sommerfeld_factor_at_300_K": 1.0}}, "hole_capture": {"reaction": "Al_Hf–S_O(-1) + h⁺ → Al_Hf–S_O(0)", "centre": "attractive", "energy_released_eV": {"HSE06": 1.83, "DD-r²SCAN": 2.26, "HISS": 2.33, "r²SCAN": 1.15}, "barrier_rests_on_an_extended_curve_in": "HSE06, HISS and r²SCAN", "barrier_on_the_curves_eV": {"DD-r²SCAN": "not found, as the level stops moving", "r²SCAN": 0.04}, "Marcus's_barrier_eV": {"HSE06": 0.06, "DD-r²SCAN": 0.17, "HISS": 0.16, "r²SCAN": 0.0}, "emitted_light_eV": {"HSE06": 0.78, "DD-r²SCAN": 1.15, "HISS": 1.17, "r²SCAN": 0.28}, "absorbed_light_that_frees_the_carrier_eV": {"HSE06": 3.3, "DD-r²SCAN": 3.81, "HISS": 3.95, "r²SCAN": 2.4}, "doubts_on_the_cross_section": "The coupling along the line is very weak, as it is where symmetry forbids it, so other vibrations, or a band just past the edge, may carry the capture. An attractive centre often captures much faster through its hydrogen-like states.", "direct_multiphonon_cross_section_at_300_K_cm²": {"HSE06": 1.6e-16, "HISS": 6.3e-18, "r²SCAN": 1.9e-15}, "its_range_among_the_hybrids_in_decades": 1.4, "in_HSE06": {"coupling_eV_per_u½Å": 0.0026, "coupling_taken_at": "Al_Hf–S_O(0)", "Sommerfeld_factor_at_300_K": 15.0, "coefficient_at_300_K_cm³_per_s": 1e-09, "cross_section_cm²": {"150 K": 1.4e-16, "450 K": 2e-16}, "its_activation_energy_near_300_K_eV": 0.01}}, "agreement_between_methods": {"the_level_lies": {"in the gap's lower half": "HSE06, DD-r²SCAN, HISS and r²SCAN"}, "the_lower_barrier_on_the_curves_is": {"the hole's": "HSE06, HISS and r²SCAN"}, "the_electron's_capture_is": {"inverted": "HSE06, DD-r²SCAN, HISS and r²SCAN"}, "the_hole's_capture_is": {"inverted": "HSE06, DD-r²SCAN, HISS and r²SCAN"}, "range_of_λ_among_the_hybrids_as_percent_of_its_mean": 10}, "atoms_in_HSE06": {"orbital_that_takes_the_carrier": "By Löwdin's projections at x = 0.5 and one k-point, which can make like atoms differ, it has 45% on S1 (mostly p), 24% on O4 (mostly p), 7% on Hf2 (mostly d) and 6% on O5 (mostly p), and 2% on the half of the atoms that is furthest from the defect.", "bonds_and_near_distances_that_change_most_Å_from_0_to_-1": ["S1–O4 2.28 → 2.71", "Hf2–S1 2.713 → 2.494", "Hf3–S1 3.020 → 3.161", "O3–Al1 1.855 → 1.968", "Hf1–S1 2.558 → 2.448", "O7–Hf3 2.244 → 2.340", "Hf3–O4 2.108 → 2.029"], "columns": "atom | place at x = 0, in Å from the defect's middle | move to x = 1, in Å | moments at x = 0 and 1, in μB | Bader charges likewise", "nearest_atoms": ["S1 | 0.33 1.06 -0.18 | 0.08 0.03 -0.20 | 0.42 0.00 | -0.94 -1.30", "Al1 | -0.33 -1.06 0.18 | -0.06 0.15 0.12 | 0.01 0.00 | 2.55 2.56", "O1 | 1.29 -1.70 0.34 | -0.06 0.04 0.02 | 0.00 0.00 | -1.49 -1.48", "O2 | -1.49 -2.01 1.18 | -0.02 -0.04 0.01 | 0.00 0.00 | -1.52 -1.50", "O3 | -1.06 -1.83 -1.34 | -0.03 0.05 0.03 | 0.00 0.00 | -1.52 -1.50", "O4 | 0.24 0.04 1.85 | -0.08 -0.13 0.20 | 0.33 0.00 | -1.24 -1.43", "Hf1 | 2.60 2.22 -0.45 | -0.01 0.00 -0.01 | 0.02 0.00 | 2.70 2.68", "O5 | -1.68 0.78 -1.91 | -0.07 0.02 -0.05 | 0.04 0.00 | -1.35 -1.36", "Hf2 | -0.07 1.77 -2.77 | 0.03 -0.03 0.03 | 0.08 0.00 | 2.71 2.69", "O6 | -2.20 0.73 1.06 | 0.12 -0.13 -0.11 | 0.00 0.00 | -1.39 -1.43", "Hf3 | -0.89 1.70 2.50 | 0.06 -0.06 -0.03 | 0.00 0.00 | 2.77 2.76", "O7 | -1.93 3.25 3.75 | 0.00 0.01 -0.01 | 0.00 0.00 | -1.41 -1.41"]}, "curves_in_HSE06": {"columns": "x | Q in u½Å | the cell's energy in eV above its own minimum, of Al_Hf–S_O(0) | of Al_Hf–S_O(-1). Brackets mark a point that the curve leaves out, as one charge's electrons are changing their state there or before it, and a dash one that wasn't obtained.", "points": ["-1.44 | -4.70 | 2.594 | (6.840)", "-1.07 | -3.48 | 1.402 | 5.209", "-0.72 | -2.35 | 0.617 | 3.645", "-0.38 | -1.25 | 0.165 | 2.323", "0.00 | 0.00 | 0.000 | 1.184", "0.25 | 0.82 | 0.062 | 0.653", "0.50 | 1.63 | 0.232 | 0.285", "0.75 | 2.45 | 0.484 | 0.070", "1.00 | 3.26 | (0.766) | 0.000", "1.35 | 4.41 | (1.177) | 0.137", "1.74 | 5.66 | (1.873) | 0.607", "2.11 | 6.88 | – | 1.423", "2.47 | 8.06 | – | 2.642"]}, "host_crystal": {"primitive_cell_Å": ["5.1136 0.0000 -0.0068", "0.0000 5.1816 0.0000", "-0.8647 0.0000 5.2237"], "supercell_matrix": [[-1, 2, -1], [1, 2, 1], [2, -1, -1]], "nearest_image_Å": 12.4, "means_over_directions_in_r²SCAN": {"optical_permittivity": 4.55, "static_permittivity": 17.6, "mean_longitudinal_optical_phonon_meV": 83}, "masses_of_one_band_and_valley_in_HSE06": {"electron": {"density_of_states": 1.6, "harmonic_mean": 1.3}, "hole": {"density_of_states": 3.1, "harmonic_mean": 2.7}}}, "notes_on_the_results": {"notes_with_values_in_HSE06_unless_they_name_another_method": ["Al_Hf–S_O(0) is never the lowest charge (a negative U), by at least 0.64 eV: +3 and -1 are equal at 2.41 eV from the valence band's edge, though their lowest states and its own aren't all on one kind of site.", "This Al_Hf–S_O(-1) lies 0.06 eV above the lowest that was found at that charge, which lies on site 1 of O's 2 kinds (4 Hf at a mean 2.20 Å in the crystal). The level between the two charges' lowest states, which needs a change of site, is at 1.77 eV from the valence band's edge.", "In HSE06, DD-r²SCAN and HISS the carrier changes its orbital on the defect between the minima. The curves keep to one orbital, so barriers beyond that change are less sure.", "In DD-r²SCAN the level stops moving along the line before it reaches the valence band. An excited state, which an extended curve may follow, or other motions could still take it there, so this doesn't show that holes are captured slowly."]}, "run_times": ["HSE06 relaxation and search for lower electronic states in our DFT code, 3 runs (144 atoms): 28 to 34 s each on one H100.", "HSE06 in our DFT code: both charges' relaxations, the points of both curves, and the searches for lower electronic states (144 atoms): 270 s on one H100.", "HSE06 relaxation of the perfect supercell, and band edges in the primitive cell, in our DFT code (144 atoms): 19 s on one H200.", "HSE06 electron–phonon couplings with the band edges in our DFT code (144 atoms): 158 s on one H100.", "DD-r²SCAN in our DFT code: both charges' relaxations, the points of both curves, and the searches for lower electronic states (144 atoms): 341 s on one H100.", "DD-r²SCAN relaxation of the perfect supercell, and band edges in the primitive cell, in our DFT code (144 atoms): 17 s on one H200.", "HISS in our DFT code: both charges' relaxations, the points of both curves, and the searches for lower electronic states (144 atoms): 396 s on one H100.", "HISS relaxation of the perfect supercell, and band edges in the primitive cell, in our DFT code (144 atoms): 49 s on one H200.", "r²SCAN in our DFT code: both charges' relaxations, the points of both curves, and the searches for lower electronic states (144 atoms): 1,199 s on 32 vCPUs (AMD EPYC 9755).", "r²SCAN relaxation of the perfect supercell, and band edges in the primitive cell, in our DFT code (144 atoms): 20 s on 32 vCPUs (AMD EPYC)."]}